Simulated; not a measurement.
{"formula": "TiV3N4", "space_group": "Pm-3m", "property": "lattice thermal conductivity", "of": {"temperature_K": 300}, "method": {"name": "harmonic phonons by finite displacements in r²SCAN", "program": "Our DFT code for the forces and phonopy 4.13 for the interpolation, with our own scripts for the force constants and sums", "known_error": "In our tests of r²SCAN, 11 of 136 crystals with a measured structure had an imaginary mode, and in 7 crystals whose lowest mode was at 20i to 73i cm⁻¹, VASP's lay within 9 cm⁻¹ of it."}, "notes": ["Its magnetic state has less symmetry than its space group, as has any distortion that comes with it, which can split modes, and where it makes two kinds of one named point, the softer is listed.", "The electrons are smeared by 0.15 eV, which weakens any anomaly that comes from the Fermi surface.", "The k-points can move a metal's low modes far: in our tests a denser mesh raised one by half in one metal, and made a large imaginary one real in another.", "The spectrum is that of this magnetic state, and weak moments that the real metal lacks could hide an instability.", "The remaining notes are on the crystal's structure and ground state.", "r²SCAN can give a metal moments that are too large, or that the real one lacks, and can choose the wrong order."], "caution": "Some of these results are doubtful; see the notes after them.", "structure": {"cell": {"a": 4.18}, "sites": [["Ti", "1a", 0, 0, 0], ["V", "3c", 0, 0.5, 0.5], ["N", "1b", 0.5, 0.5, 0.5], ["N", "3d", 0.5, 0, 0]], "relaxed_in": "r²SCAN", "starting_structure": "an ordered model of a disordered alloy, made by putting other elements into a structure from the Materials Project or the Crystallography Open Database and relaxing it with the learned potential PET-OMat"}, "values": {"conductivity_W_per_m_K": null}, "ground_state": {"method": "r²SCAN", "program": "our DFT code", "energy_above_hull_meV_per_atom": 70, "magnetic_order": "antiferromagnetic"}, "notes_on_the_results": {"notes": ["No conductivity was calculated, since the Boltzmann equation needs every phonon to be real.", "The imaginary modes weren't calculated again with more k-points, although too few can make one where the bands are steep.", "There are imaginary modes at 2 of the 4 wavevectors that were calculated. The lowest calculated mode is 163i cm⁻¹ at M. It has 94% of its kinetic energy on V. V moves furthest. So in r²SCAN the crystal would distort at 0 K, but that functional can invent such a mode in a magnetic metal. In our test it gave a stable ferromagnet (hcp Co) a mode of about 250i cm⁻¹ in two codes, where PBEsol has a real one at 266 cm⁻¹.", "The remaining notes are on the crystal's structure and ground state.", "In its magnetic order, a distortion strains the crystal by up to 0.5%, which is averaged out in the structure that is given."]}, "run_times": {"this_property": ["Our DFT code, r²SCAN single point, 31 runs (spin-polarised): from 13 s (16 atoms, 784 k-points) to 3.1 min (32 atoms, 392 k-points) on 16 vCPUs (AMD EPYC), summing to 57 min.", "phonopy, phonon spectrum and thermal properties from given force constants (8 atoms): 2 s on 4 vCPUs (AMD EPYC).", "phonopy, phonon density of states from given force constants (8 atoms): 1 s on 4 vCPUs (AMD EPYC).", "Together these used 15 vCPU-hours."]}}